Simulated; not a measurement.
{"title": "HF breaking the last Ge–Ge back bond of (*Ge)GeF₃, on Ge(100)-(2×1), with one H on each dimer atom (after 2 HF)", "sort": "cleavage of the last back bond", "process": "chemical etching, by neutral molecules or atoms in a vacuum, with no ions, light or solvent", "equation": "(*Ge)GeF₃ + HF(g) → *GeH + GeF₄(g)", "notation": "A star marks an atom that is bound to the rest of the solid, a dot a dangling bond, and (g) one molecule or atom in the gas.", "surface": "Ge(100)-(2×1), with one H on each dimer atom. On the reacting Ge atom, F took the place of H. The surface had already been through (*Ge)₂(*GeH)GeF + HF(g) → (*Ge)₂GeF₂ + *GeH₂. Then came (*Ge)₂GeF₂ + HF(g) → (*Ge)GeF₃ + *GeH. Each earlier step gave the lowest such product that a search found, whatever its barrier.", "molecules": ["HF, hydrogen fluoride"], "series": [{"series": "A molecule breaks one of a surface atom's bonds (the proton's relay: none; the surface: Ge(100)-(2×1), with one H on each dimer atom; the site: 1; the bond: to *Ge (a back bond); the atom's end groups: F₃; the atom's bonds to the solid: 1; the earlier steps: 2 × HF)", "what_changes": "the etchant", "here": "HF"}, {"series": "A molecule breaks one of a surface atom's bonds (the etchant: HF; the surface: Ge(100)-(2×1), with one H on each dimer atom; the site: 1; the bond: to *Ge (a back bond); the atom's end groups: F₃; the atom's bonds to the solid: 1; the earlier steps: 2 × HF)", "what_changes": "the proton's relay", "here": "none"}, {"series": "A molecule breaks one of a surface atom's bonds (the etchant: HF; the proton's relay: none; the atom's end groups: F₃; the atom's bonds to the solid: 1; the earlier steps: 2 × HF; the kind of bond: one to the solid)", "what_changes": "the surface and its site", "here": "Ge(100)-(2×1), with one H on each dimer atom; site 1; (*Ge)GeF₃; bond to *Ge (a back bond)"}, {"series": "A molecule breaks one of a surface atom's bonds (the etchant: HF; the proton's relay: none; the surface: Ge(100)-(2×1), with one H on each dimer atom; the site: 1; the atom's end groups at first: F; the kind of bond: one to the solid; the earlier steps' gas: HF)", "what_changes": "the number of earlier steps on that atom, and where an atom has unlike bonds the one that breaks", "here": "2, (*Ge)GeF₃, bond to *Ge (a back bond)"}, {"series": "A molecule breaks one of a surface atom's bonds (the etchant: HX; the proton's relay: none; the surface: Ge(100)-(2×1), with one H on each dimer atom; the site: 1; the bond: to *Ge (a back bond); the atom's end groups: X₃; the atom's bonds to the solid: 1; the earlier steps: 2 × HX)", "what_changes": "the halogen X", "here": "F"}], "method": {"slab": "The slab was cut from the bulk crystal, with 7 atomic layers and an H-capped back. The lowest 2 layers and their H are held. For this record DFT relaxed all but the 32 held atoms of the slab's 84 (Ge₅₆H₂₅F₃), in a periodic cell of 11.31 by 11.31 Å at 90° (1.28 nm²) that is 27.5 Å high. The cell's sides and the held atoms' places were set beforehand, with our DFT code, another plane-wave PAW code.", "dft": "Plane-wave PAW DFT in VASP 6.6.1, with a cutoff of 500 eV, a 2×2 mesh of k-points shifted from Γ by 0.5 and 0.5 of a step, Gaussian smearing of 0.01 eV and a dipole correction. Each gas is one molecule in a box, at the same cutoff. The PAW datasets are VASP's F_GW_new, Ge_GW, Ge_d and H_GW, whose projectors are applied in real space on slabs. Of an element's two, the one with the d shell as valence is for its atoms in the bonds that the search named, those that leave, those bound to N, O or F before the step, and a gas's. Structures were converged on r²SCAN+rVV10's own forces, to 0.045 eV/Å unless a doubt says otherwise, by our optimiser, in which a learned potential only chooses the next point. Each energy is then a single point from a fresh start, with its total moment held at a whole number. Where a closed shell on a slab had orbitals that polarise easily, or a narrow gap, a start with opposed moments was tried too, and a triplet if that won, if the gap was narrow or, in r²SCAN+rVV10, if one atom had filled and empty levels close together. A molecule with a small gap was tried at other total moments. Other methods began from r²SCAN+rVV10's moments, and on a slab kept an open shell's total. The lowest state is given, and that search can miss a lower one. The values in HSE06-D3(BJ), rev-vdW-DF2 and RPBE are such single points on r²SCAN+rVV10's structures, and not those methods' own minima or saddles. RPBE has no dispersion term, so can put a state that dispersion binds, as it does a large adsorbed molecule, far too high. Short launches in RPBE start each run, seed its spins, and print the charges of r²SCAN+rVV10's orbitals, which they then hold still. Their energies and forces, of which VASP can warn, aren't used. HSE06's exact exchange is on VASP's coarser grid (PRECFOCK = Fast), which by an estimate puts about 1% of such cases off by 0.02 to 0.05 eV, or over 10% of a small value.", "search": "Paths were searched with the potential PET-MAD (PET-MAD-S 1.6, learned from r²SCAN without spin), with D3(BJ) added. From 1 choice of reacting atoms it relaxed 98 poses with the bonds half made, tried to climb from 4 of them to saddles, and drove the bonds from 10 other starts, and found 7 paths, repeats included. 5 of the lowest paths were then tried in DFT. The record gives one that runs downhill from the gas if there is one, and otherwise the lowest, preferring those without side reactions. Each saddle has a negative curvature in DFT, and was followed down on both sides. A lower path, or another reaction altogether, may exist. Any barrier between the gas and the path's start wasn't searched for in DFT. Beside those counts, a second search from 21 new starts, with another learned potential, offered DFT two further paths. The lowest product was also sought by a second search, from new starts.", "clusters": "A value “on a cluster” is the slab's in HSE06-D3(BJ), plus the named method's less HSE06-D3(BJ)'s on H14F4Ge6, which is cut from each structure around the reacting atoms, with H on its 11 cut bonds. A gas is its own cluster. Those runs are PySCF's, all-electron and scalar-relativistic (X2C), with density fitting and no counterpoise correction. The functionals are in x2c-TZVPPall with added diffuse functions, and the VV10 and rVV10 terms are evaluated on densities that were converged without them. Whatever the cluster leaves out, such as most of a molecule's binding by dispersion, stays the hybrid's. As a test of the cut, the change from r²SCAN+rVV10 to HSE06-D3(BJ) in the barrier differs by 0.03 eV between cluster and slab, or 1% of that value. In six steps of deposition, ωB97M-V's values on a cluster lay a mean 0.07 eV (6%) from its values on the whole slab in our DFT code, mostly binding more, and 0.19 eV (25%) for one adsorption.", "zero_point_terms": "They are harmonic, from the vibrations of 11 atoms at and around the reacting bonds, with all the others held. DFT's are from central differences of 0.03 Å, which soften the turning of an X–H, so that a free H₂'s or HF's reads up to about 200i cm⁻¹. "}, "known_errors": ["Where 17 saddles from the same search were set against experiments, mostly for small molecules on silicon and metals, r²SCAN+rVV10's energy from the gas was off by 0.38 eV on average (70% of their mean size), and too low in 16. Against seven measured activation energies of eliminations from silanes, halodisilanes and germanes in the gas, r²SCAN+rVV10 with zero-point terms was off by 0.18 eV on average (8%), and missed our mark on the changes between like reactions (0.28 eV off, or about 100% of their mean size). On those molecules ωB97M-V (7%) and CCSD(T) (5%) met our marks. The highest step of one atom's removal didn't predict the measured activation energies of eight whole etches of Si and SiO₂, and missed our mark. Three of those, all by halogens or their atoms, had a stage for which no path to a stable product was found, and the other five were off by 0.8 eV on average (about 80%). These checks, and any counts of repeated searches, are from calculations in our DFT code, another code. The quickest 26 of 28 steps that were searched afresh in both codes had the same sort of outcome, though in one a search found only a part of the path. Their r²SCAN+rVV10 barriers and other energies differed by a mean 0.018 eV (under 2%), and by at most 0.05 eV but for two reaction energies (0.13 and 0.28 eV), whose searches probably found different products. The other 2 weren't compared.", "In a random 44 steps with a whole barrier, a harder search from another seed moved that by a mean 0.04 eV (3%), and lowered no highest saddle by over 0.05 eV, but in two it found only a barrier 0.3 or 0.5 eV (5 or 48%) higher. Of eight with a partial or stray path, it lowered one by 1.05 eV (75% of those barriers' mean). Of 11 with no barrier, it gave a saddle in one. ", "Energies are electronic ones, extrapolated to no smearing, with no zero-point, thermal or entropy terms and no spin–orbit coupling. They hold for this slab and coverage, and the slab's size wasn't varied for this case.", "A surface that earlier steps prepared may not be in its lowest form. ", "The earlier steps leave the group in a pit, where its neighbours' new atoms can press on it, and its leaving relieves that strain. "], "doubts": ["Some of these results are doubtful; see the notes after them."], "reacting_bonds": {"mechanism_searched": "The reacting Ge atom gains F, and the Ge atom from which it parts gains H.", "site_and_mechanism": "directly", "bonds_to_form": ["Ge49–F85", "Ge41–H86"], "bonds_to_break": ["F85–H86", "Ge49–Ge41"]}, "outcome": "One saddle was found on the path.", "values": [{"quantity": "barrier", "definition": "The energy of the saddle less that of the adsorbed complex. The path itself starts 0.11 eV above the latter, and no barrier between those two was calculated.", "eV": {"r²SCAN+rVV10": 2.02, "HSE06-D3(BJ)": 2.25, "rev-vdW-DF2": 2.01, "RPBE": 2.2, "ωB97M-V on a cluster": 2.38}, "agreement": "The slab's 3 methods with dispersion span 0.24 eV, or 12% of r²SCAN+rVV10's value.", "zero_point_term_to_add_eV": {"r²SCAN+rVV10": -0.15}}, {"quantity": "saddle's energy from the gas", "definition": "The energy of the saddle less that of the reactants apart. It's negative where the saddle lies below the gas's level.", "eV": {"r²SCAN+rVV10": 1.58, "HSE06-D3(BJ)": 1.89, "rev-vdW-DF2": 1.62, "RPBE": 2.08, "ωB97M-V on a cluster": 2.02}, "agreement": "The slab's 3 methods with dispersion agree on the sign, and span 0.31 eV, or 20% of r²SCAN+rVV10's value. RPBE, without dispersion, has the same sign as r²SCAN+rVV10.", "zero_point_term_to_add_eV": {"r²SCAN+rVV10": -0.08}}, {"quantity": "reverse barrier", "definition": "The energy of the saddle less that of the path's end.", "eV": {"r²SCAN+rVV10": 1.19, "HSE06-D3(BJ)": 1.28, "rev-vdW-DF2": 1.05, "RPBE": 1.16, "ωB97M-V on a cluster": 1.43}, "agreement": "The slab's 3 methods with dispersion span 0.23 eV, or 19% of r²SCAN+rVV10's value.", "zero_point_term_to_add_eV": {"r²SCAN+rVV10": -0.09}}, {"quantity": "adsorption energy", "definition": "The energy of the adsorbed complex less that of the reactants apart. It's negative where the gas binds, before it reacts. Only places near the reacting sites were searched.", "eV": {"r²SCAN+rVV10": -0.44, "HSE06-D3(BJ)": -0.36, "rev-vdW-DF2": -0.39, "RPBE": -0.12, "ωB97M-V on a cluster": -0.36}, "agreement": "The slab's 3 methods with dispersion agree on the sign, and span 0.08 eV, or 18% of r²SCAN+rVV10's value. RPBE, without dispersion, has the same sign as r²SCAN+rVV10.", "zero_point_term_to_add_eV": {"r²SCAN+rVV10": 0.08}}, {"quantity": "reaction energy", "definition": "The energy of the products apart less that of the reactants apart. It's negative where the step releases energy. The surface after was relaxed from this path's end, and may not be in its lowest form.", "eV": {"r²SCAN+rVV10": 0.48, "HSE06-D3(BJ)": 0.54, "rev-vdW-DF2": 0.58, "RPBE": -0.04, "ωB97M-V on a cluster": 0.44}, "agreement": "The slab's 3 methods with dispersion agree on the sign, and span 0.10 eV, or 21% of r²SCAN+rVV10's value. RPBE, without dispersion, has the opposite sign to r²SCAN+rVV10.", "zero_point_term_to_add_eV": {"r²SCAN+rVV10": 0.0}}, {"quantity": "reaction energy before anything leaves", "definition": "The energy of the path's end less that of the reactants apart.", "eV": {"r²SCAN+rVV10": 0.39, "HSE06-D3(BJ)": 0.62, "rev-vdW-DF2": 0.56, "RPBE": 0.93, "ωB97M-V on a cluster": 0.59}, "agreement": "The slab's 3 methods with dispersion agree on the sign, and span 0.23 eV, or 59% of r²SCAN+rVV10's value. RPBE, without dispersion, has the same sign as r²SCAN+rVV10.", "zero_point_term_to_add_eV": {"r²SCAN+rVV10": 0.02}}, {"quantity": "desorption energy of what leaves", "definition": "The energy of the products apart less that of the path's end. It includes the surface's relaxation afterwards, and no barrier to it was searched for.", "eV": {"r²SCAN+rVV10": 0.09, "HSE06-D3(BJ)": -0.08, "rev-vdW-DF2": 0.02, "RPBE": -0.97, "ωB97M-V on a cluster": -0.14}, "agreement": "The slab's 3 methods with dispersion disagree on the sign, and span 0.17 eV. RPBE, without dispersion, has the opposite sign to r²SCAN+rVV10. ωB97M-V on a cluster has the opposite sign to r²SCAN+rVV10.", "zero_point_term_to_add_eV": {"r²SCAN+rVV10": -0.02}}], "rate_constants": {"about": "log₁₀ of rates in s⁻¹ over one saddle at one site, by harmonic transition-state theory. Each takes its method's energies, and r²SCAN+rVV10's quantum vibrations of the atoms that the zero-point terms cover, with those under 50 cm⁻¹ raised to that. The spread is that of the methods with dispersion. It isn't the whole error, since tunnelling, other paths, anharmonic motion and the other atoms' entropy are left out. None is given where a barrier is too low for the theory, or from a molecule that the method binds by under 3kT. They haven't been checked against measurements, and aren't rates of growth or etching.", "tables": [{"of": "From the gas over the saddle. It's for a free site and an ideal gas at 1 Torr, and holds while adsorbed molecules mostly desorb again. None is given where they would mostly fill the site.", "rates": [{"celsius": 25, "log10_per_second": {"r²SCAN+rVV10": -22.5, "HSE06-D3(BJ)": -27.8, "rev-vdW-DF2": -23.1, "RPBE": -31.0, "ωB97M-V on a cluster": -29.9}, "spread_in_decades": 7.4}, {"celsius": 250, "log10_per_second": {"r²SCAN+rVV10": -11.7, "HSE06-D3(BJ)": -14.7, "rev-vdW-DF2": -12.0, "RPBE": -16.5, "ωB97M-V on a cluster": -15.9}, "spread_in_decades": 4.2}, {"celsius": 600, "log10_per_second": {"r²SCAN+rVV10": -5.8, "HSE06-D3(BJ)": -7.6, "rev-vdW-DF2": -6.0, "RPBE": -8.7, "ωB97M-V on a cluster": -8.3}, "spread_in_decades": 2.5}]}, {"of": "From the adsorbed complex over the saddle. The molecule can desorb instead, so this doesn't rank gases by how readily they react.", "rates": [{"celsius": 25, "log10_per_second": {"r²SCAN+rVV10": -19.4, "HSE06-D3(BJ)": -23.4, "rev-vdW-DF2": -19.2, "RPBE": null, "ωB97M-V on a cluster": -25.6}, "spread_in_decades": 6.4}, {"celsius": 250, "log10_per_second": {"r²SCAN+rVV10": -5.8, "HSE06-D3(BJ)": -8.1, "rev-vdW-DF2": -5.7, "RPBE": null, "ωB97M-V on a cluster": -9.3}, "spread_in_decades": 3.6}, {"celsius": 600, "log10_per_second": {"r²SCAN+rVV10": 1.4, "HSE06-D3(BJ)": 0.1, "rev-vdW-DF2": 1.5, "RPBE": null, "ωB97M-V on a cluster": -0.7}, "spread_in_decades": 2.2}]}]}, "notes": ["A separate search over sites and conformers found no product of this equation alone that lies more than 0.05 eV below this path's."], "states": {"about": "All of these are r²SCAN+rVV10's, unless a key names another method. An atom's number is its place in the cell, and a bonded neighbour is any atom within about 1.3 times the sum of the covalent radii, which at a saddle can be a mere contact. Energies count from the surface before the step, with any arriving gas far away. An imaginary wavenumber is from DFT's curvature along a direction that the optimiser's model gave, so its size is roughly a lower limit. Stiff vibrations are the harmonic ones above 1300 cm⁻¹, of the atoms around the reacting bonds alone. A slab's gap and edges are those of the whole thin slab at its k-points, surface states and underside included, so they aren't the material's own. Those points omit Γ, so they can overstate even the slab's gap, and serve only to compare states. Where a molecule has no bound empty level, its LUMO is a state of its box. The dipole is the whole cell's, and is positive where its positive end is on top. Bader's charges are left out where their basins were doubtful, and on a slab with covalent bonds between like atoms, where their signs can mislead. Hirshfeld's are on another scale, and are usually several times smaller. ", "in_order": [{"state": "the surface before the step", "is": "a minimum", "lengths_Å": {"Ge49–Ge41": 2.44}, "stiff_vibrations_per_cm": [2106], "bonded_neighbours_Å": {"Ge41": "Ge49 2.44, Ge56 2.45, Ge33 2.47, Ge36 2.47", "Ge49": "F81 1.73, F80 1.75, F83 1.75, Ge41 2.44"}, "hirshfeld_charges_e": {"Ge41": 0.02, "Ge49": 0.47}, "gap_eV": {"r²SCAN+rVV10": 1.48, "HSE06-D3(BJ)": 1.85}, "band_edges_from_the_vacuum_eV": {"r²SCAN+rVV10": {"highest_filled": -5.47, "lowest_empty": -3.99}, "HSE06-D3(BJ)": {"highest_filled": -5.67, "lowest_empty": -3.82}}, "dipole_e_Å": -0.4}, {"state": "the arriving gas", "is": "a molecule of HF", "lengths_Å": {"F85–H86": 0.92}, "stiff_vibrations_per_cm": [4055], "bonded_neighbours_Å": {"F85": "H86 0.92", "H86": "F85 0.92"}, "hirshfeld_charges_e": {"F85": -0.22, "H86": 0.22}, "homo_lumo_gap_eV": {"r²SCAN+rVV10": 9.72, "HSE06-D3(BJ)": 10.73}}, {"state": "the adsorbed complex", "is": "a minimum off the path, the lowest that was found with the gas whole, which may lie at another site", "energy_eV": -0.44, "lengths_Å": {"F85–H86": 0.94, "H86–F81": 1.63, "F85–F81": 2.56}, "stiff_vibrations_per_cm": [2123, 3615], "bonded_neighbours_Å": {"F81": "Ge49 1.77", "F85": "H86 0.94", "H86": "F85 0.94"}, "hirshfeld_charges_e": {"F81": -0.18, "F85": -0.2, "H86": 0.14}, "gap_eV": {"r²SCAN+rVV10": 1.48, "HSE06-D3(BJ)": 1.85}, "dipole_e_Å": -0.46}, {"state": "the path's start", "is": "a minimum", "energy_eV": -0.33, "lengths_Å": {"Ge49–F85": 3.2, "Ge41–H86": 3.88, "F85–H86": 0.94, "Ge49–Ge41": 2.48}}, {"state": "the saddle", "is": "a saddle", "energy_eV": 1.58, "lengths_Å": {"Ge49–F85": 1.96, "Ge41–H86": 1.8, "F85–H86": 1.29, "Ge49–Ge41": 2.8}, "angles_deg": {"H86–F85–Ge49": 65, "Ge41–Ge49–F85": 78, "F85–H86–Ge41": 167, "Ge49–Ge41–H86": 40}, "imaginary_wavenumber_per_cm": 1061, "stiff_vibrations_per_cm": [2120], "bonded_neighbours_Å": {"Ge41": "H86 1.80, Ge56 2.44, Ge36 2.46, Ge33 2.48, Ge49 2.80", "Ge49": "F81 1.72, F80 1.73, F83 1.77, F85 1.96, H86 1.84, H84 1.95, Ge41 2.80", "F85": "Ge49 1.96", "H86": "Ge41 1.80, Ge49 1.84"}, "hirshfeld_charges_e": {"Ge41": 0.02, "Ge49": 0.53, "F85": -0.16, "H86": 0.03}, "gap_eV": {"r²SCAN+rVV10": 1.35, "HSE06-D3(BJ)": 1.75}, "dipole_e_Å": -0.47}, {"state": "the path's end", "is": "a minimum", "energy_eV": 0.39, "lengths_Å": {"Ge49–F85": 1.75, "Ge41–H86": 1.59, "F85–H86": 2.29, "Ge49–Ge41": 3.29}, "stiff_vibrations_per_cm": [1861, 2120], "bonded_neighbours_Å": {"Ge41": "H86 1.59, Ge56 2.42, Ge36 2.44, Ge33 2.46", "Ge49": "F81 1.72, F80 1.73, F85 1.75, F83 1.77, H86 1.86, H84 1.96", "F85": "Ge49 1.75", "H86": "Ge41 1.59, Ge49 1.86"}, "hirshfeld_charges_e": {"Ge41": 0.08, "Ge49": 0.6, "F85": -0.21, "H86": -0.08}, "gap_eV": {"r²SCAN+rVV10": 1.44, "HSE06-D3(BJ)": 1.86}, "dipole_e_Å": -0.48, "other_bonds_since_the_reactants": "Ge49–H86 formed"}, {"state": "the surface after the step", "is": "a minimum", "lengths_Å": {"Ge41–H86": 1.54}, "stiff_vibrations_per_cm": [2059, 2084], "bonded_neighbours_Å": {"Ge41": "H86 1.54, Ge56 2.43, Ge36 2.44, Ge33 2.46", "H86": "Ge41 1.54"}, "hirshfeld_charges_e": {"Ge41": 0.05, "H86": -0.06}, "gap_eV": {"r²SCAN+rVV10": 1.51, "HSE06-D3(BJ)": 1.88}, "band_edges_from_the_vacuum_eV": {"r²SCAN+rVV10": {"highest_filled": -4.94, "lowest_empty": -3.44}, "HSE06-D3(BJ)": {"highest_filled": -5.14, "lowest_empty": -3.26}}, "dipole_e_Å": -0.02}, {"state": "the leaving gas", "is": "a molecule of GeF₄", "lengths_Å": {"Ge49–F85": 1.69}, "bonded_neighbours_Å": {"Ge49": "F80 1.69, F85 1.69, F81 1.69, F83 1.69", "F85": "Ge49 1.69"}, "hirshfeld_charges_e": {"Ge49": 0.79, "F85": -0.2}, "homo_lumo_gap_eV": {"r²SCAN+rVV10": 8.15, "HSE06-D3(BJ)": 9.75}}]}, "structures": {"about": "Positions in Å of the reacting groups and the atoms that hold them, with the vacuum along +z. The minima and saddles are r²SCAN+rVV10's. The slab is periodic in its plane, so two bonded atoms may be printed a cell apart.", "the path's start": "Ge33 2.78 5.68 12.73; Ge36 5.73 2.88 12.59; Ge41 4.15 4.07 14.07; Ge49 4.96 5.45 15.96; Ge56 3.26 2.17 15.31; F80 3.93 4.97 17.34; F81 6.42 5.55 16.90; F83 4.48 7.13 15.84; H84 6.38 6.00 14.58; F85 5.30 2.84 17.77; H86 4.75 3.59 17.87", "the saddle": "Ge33 2.77 5.70 12.72; Ge36 5.72 2.87 12.55; Ge41 4.15 4.09 14.00; Ge49 4.94 5.80 16.07; Ge56 3.26 2.21 15.29; F80 3.51 5.41 16.97; F81 5.89 6.70 17.20; F83 4.28 7.18 15.18; H84 6.43 6.05 14.84; F85 5.87 4.14 16.54; H86 5.30 4.13 15.39", "the path's end": "Ge33 2.76 5.69 12.70; Ge36 5.72 2.85 12.52; Ge41 4.12 4.04 13.92; Ge49 5.12 6.04 16.34; Ge56 3.30 2.23 15.31; F80 3.67 5.49 17.11; F81 5.74 7.36 17.25; F83 4.29 7.05 15.14; H84 6.53 6.20 14.99; F85 6.22 4.81 16.90; H86 5.07 4.83 14.92"}, "notes_on_the_results": {"doubts": ["Another proposed path, which might be lower, came to nothing in DFT. The path has a hump, beyond which no minimum was found."]}, "run_times": ["search for the lowest product with the learned potential PET-MAD and D3(BJ), 3 runs (82 to 86 atoms): 126 to 267 s each on 16 vCPUs (AMD EPYC).", "relaxations with the learned potential PET-MAD and D3(BJ) (84 atoms): 164 s on 8 vCPUs (AMD EPYC).", "search for the step's paths with the learned potential PET-MAD and D3(BJ) (86 atoms): 1,483 s on 16 vCPUs (AMD EPYC).", "starts for a second search with the learned potential PET-MAD and D3(BJ) (86 atoms): 263 s on 8 vCPUs (AMD EPYC).", "searches for saddles and their ends with a learned potential, and not DFT (86 atoms): 72 s on one shared H100.", "single points on a second search's paths with the learned potential PET-MAD and D3(BJ) (86 atoms): 85 s on 4 vCPUs (AMD EPYC).", "first guesses at the step's saddles with the learned potential PET-MAD and D3(BJ) (86 atoms): 262 s on 16 vCPUs (AMD EPYC).", "relaxations with a learned potential, and not DFT (81 atoms): 11 s on one shared H100.", "checks of the proposed structures with the learned potential PET-MAD and D3(BJ) (86 atoms): 32 s on 8 vCPUs (AMD EPYC).", "single points of a molecule or a capped cluster in HSE06-D3(BJ), ωB97M-V, r²SCAN+rVV10, in a triple-zeta basis, in PySCF, 4 runs (22 to 24 atoms): 158 to 373 s each on 16 vCPUs (AMD EPYC, Intel Xeon).", "single points of a molecule or a capped cluster in HSE06-D3(BJ), ωB97M-V, r²SCAN+rVV10, in a triple-zeta basis, in PySCF, 3 runs (2 to 19 atoms): 10 to 137 s each on 8 vCPUs (AMD EPYC)."]}